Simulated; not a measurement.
{"formula": "Ca6Mg2N", "space_group": "Fm-3m", "property": "Bader charges", "method": {"name": "r²SCAN, with Bader's analysis of the density", "program": "our DFT code", "known_error": "In our tests on over 100 crystals, our DFT code's and VASP's mean charges of an element differed by 0.01 e in the median, and by about 0.3 e at most, in perchlorates, where our DFT code's match a calculation with all the electrons."}, "notes": ["A Bader charge is not an oxidation state: in a salt it's usually smaller, and in an alloy it also counts how the atoms share the space.", "Our own script averages the atoms' charges, and gives any maximum of the density on a bond between two like atoms of a non-metal or metalloid to those atoms."], "caution": "Some of these results are doubtful; see the notes after them.", "structure": {"cell": {"a": 10.315}, "sites": [["Ca", "24e", 0.2353, 0, 0], ["Mg", "8c", 0.25, 0.25, 0.25], ["N", "4a", 0, 0, 0]], "relaxed_in": "r²SCAN", "starting_structure": "a calculated one from the Alexandria database"}, "values": {"mean_charges_e": null}, "ground_state": {"method": "r²SCAN", "program": "our DFT code", "energy_above_hull_meV_per_atom": 0, "magnetic_order": "ferromagnetic", "kind_of_order_is_decided_in_this_method": false}, "notes_on_the_results": {"notes": ["A run for this analysis departs from the ground state's: a moment differs by 0.95 μB. So one of the two isn't converged, or they are in different states. For that reason its figures, which follow, don't count as the crystal's values.", "Bader charges, in e, as each element's mean: Ca +1.19, Mg −2.24 and N −2.11.", "The density has maxima away from the nuclei, whose 0.55 electrons per formula unit belong to no atom.", "The atoms' regions have mean volumes, in Å³, of: Ca 19.0, Mg 64.3 and N 21.3. They leave out 4% of the cell, where the density is under 0.001 electrons per bohr³ or belongs to no atom.", "The remaining notes are on the crystal's structure and ground state.", "The magnetic order is undecided, since a rougher run with opposed spins, which are slight within the atomic spheres, ended near or below parallel spins and wasn't followed up. DFT often gives a metal weak moments that the real one lacks, so this one's may not be real."]}, "run_times": {"this_property": ["Our DFT code, r²SCAN single point with Bader charges (9 atoms, 7×7×7 k-mesh, spin-polarised): 47 s on 4 vCPUs (AMD EPYC)."]}}